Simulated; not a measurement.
{"material": "amorphous SiO₂/largely crystalline HfO₂ with an oxide layer of 50% Ta and 50% V", "family": "dipole layers between amorphous silica and largely crystalline hafnia", "design": {"dopant": "Ta", "codopant": "V", "share": 50}, "added_cations_1e14_per_cm2": {"Ta": 3.63, "V": 3.63}, "method": "Learned potentials made this structure. NEP89 quenched the two films, and PET-MAD relaxed them, and then, with every mass set to 25 u, melted the middle of the stack at 5000 K, held it at 3200 K for 4.5 ps, cooled it to 1400 K in 9 ps and then to 100 K, and relaxed it. r²SCAN at 500 eV (PAW, Γ point, dipole correction) then relaxed it for up to 12 steps, towards 0.12 eV/Å. Atoms tagged 0 stayed where the potentials put them, and those tagged 2 moved as one body. The undoped stacks' and crystalline oxides' values were calculated beforehand in the DFT code, with the same PAW files. A threshold shift is the vacuum step of a blank, which is the same stack with a layer of HfO₂, less this stack's.", "check_against_measurements": "This method missed its check: for six elements, differences between mean shifts were 0.32 V off, where 0.25 was allowed and predicting no change gives 0.44. That supports a large change's direction, and not its size. The other quantities are unchecked. No measured shift was compared for V.", "limits": "There is no silicon channel, gate metal or fixed charge, and the layer was put at the interface by hand. The potentials have no explicit long-range electrostatics. PET-MAD's energies favour large dipoles more than r²SCAN's do, so it probably exaggerates differences between layers. The slab's free faces can set its gap. The melt's height is fixed by an assumed volume for each oxide, which the added thickness mostly repeats.", "note": "This is one small glass. Its step scatters from glass to glass by 0.6 to 1.2 V, depending on the layer, so only the mean of many is a prediction. A state's shares are as the DFT code divides it among the atoms, and another division would give other shares.", "zero_of_the_shifts": "The blank only adds HfO₂ to HfO₂, which should shift nothing, yet its vacuum step lies 0.26 ± 0.05 V from that of the stack with no layer, for an unknown cause. So the zero of these shifts is unsure by about that much, and those from the blank were mostly more negative than the measured ones.", "threshold_shift_of_all_cells_V": {"mean": -0.324, "standard_error": 0.056, "cells": 124, "mean_from_the_stack_with_no_layer": -0.07}, "r2SCAN": {"vacuum_step_hafnia_less_silica_eV": -2.329, "slab_gap_eV": 2.175, "highest_filled_state_shares": {"O": 0.96, "Si": 0.02, "Hf": 0.02, "V": 0.01, "Ta": 0.0}, "lowest_empty_state_shares": {"O": 0.22, "Si": 0.0, "Hf": 0.02, "V": 0.75, "Ta": 0.01}, "threshold_shift_V": 0.99, "largest_force_left_eV_per_angstrom": 0.201, "dopants": {"Ta": {"effective_coordination_number": 4.93, "oxygen_bond_angstrom": 1.926, "share_of_its_oxygens_on_Si": 0.4, "share_of_its_oxygens_on_Hf": 0.4}, "V": {"effective_coordination_number": 3.8, "oxygen_bond_angstrom": 1.726, "share_of_its_oxygens_on_Si": 0.12, "share_of_its_oxygens_on_Hf": 0.5}}, "Si_O_Si_bridges": 43, "oxygens_on_one_Si": 10, "O_O_bonds": 0}, "structure_from_the_learned_potentials": {"cell_angstrom": [10.5, 10.5, 30.0], "elements": "O Si O O O O Si O O O Si O O O Si O O Si O Si O Si O O O Si O Si Si O Si Si O O O O Si O O O O O Si O O O O O Si Si Si Si O O O O O O O O Si O O Si Si Si O O Si O Si O Hf O O O Hf Hf Hf O O O Hf Hf O O O Hf Hf O O Hf O O O O Hf O O Hf Hf Hf O O O O O O Hf O Hf O O O O O Hf O Hf Hf O Hf O Hf O O O O O O Hf O Hf O O O O O Hf Hf O O O O O O O O O V V Ta O Ta O O O Ta O V Ta O O O O V O O O O O O", "tags": "1010111101100101101110101000101111011100001000010010101001000001011011002222222111221221121211111221122211222111212121212121212122112212121112111111111111111111111111111111", "positions_angstrom": [[5.605, 1.211, 12.49], [9.276, 6.598, 8.795], [1.186, 10.102, 9.934], [2.996, 5.014, 5.078], [7.918, 2.308, 11.205], [8.014, 7.743, 12.563], [10.338, 4.493, 12.633], [0.218, 0.093, 12.418], [1.563, 6.036, 6.809], [8.788, 6.465, 10.324], [0.26, 0.549, 10.878], [9.256, 2.443, 7.362], [2.486, 1.594, 8.802], [6.734, 9.626, 13.661], [8.118, 1.306, 7.252], [9.384, 0.515, 10.054], [3.277, 5.893, 11.893], [5.619, 5.34, 8.349], [3.2, 0.502, 11.215], [2.641, 0.26, 9.722], [6.905, 3.194, 13.442], [3.418, 9.474, 7.332], [3.45, 10.474, 13.736], [8.483, 7.932, 8.277], [4.933, 9.216, 11.936], [4.455, 5.193, 5.781], [5.246, 6.572, 5.418], [1.819, 4.564, 6.145], [6.164, 10.207, 12.269], [4.248, 5.209, 7.439], [3.461, 9.772, 12.254], [1.218, 3.475, 10.154], [0.17, 7.288, 12.104], [0.366, 4.489, 11.09], [0.328, 7.123, 8.741], [1.102, 9.686, 15.191], [7.79, 8.46, 14.016], [2.775, 3.954, 10.204], [0.644, 3.569, 8.65], [4.739, 2.2, 7.495], [10.146, 8.079, 6.367], [4.772, 8.794, 6.756], [9.118, 6.796, 11.877], [6.522, 4.073, 7.83], [7.016, 1.912, 6.218], [3.622, 9.763, 8.935], [6.17, 6.789, 7.877], [7.075, 10.308, 10.937], [5.922, 2.996, 6.739], [5.887, 7.631, 6.503], [7.866, 1.011, 10.198], [8.675, 8.676, 6.851], [2.282, 7.396, 14.602], [8.685, 10.321, 6.9], [0.908, 2.044, 10.836], [0.257, 4.085, 6.042], [2.465, 3.141, 6.667], [9.01, 5.411, 12.691], [2.119, 8.528, 7.185], [7.323, 1.287, 8.666], [10.026, 3.853, 7.496], [3.101, 0.407, 6.599], [5.366, 3.873, 5.479], [5.417, 2.753, 12.909], [0.922, 7.451, 7.248], [8.231, 2.441, 12.825], [4.928, 3.738, 11.747], [9.201, 5.213, 7.896], [3.985, 4.764, 10.935], [5.073, 5.369, 9.866], [3.167, 1.871, 7.347], [7.318, 8.254, 6.013], [9.698, 2.424, 23.392], [8.343, 9.428, 24.853], [3.092, 5.923, 24.863], [8.343, 5.923, 24.854], [9.711, 5.922, 23.386], [7.042, 4.171, 24.492], [9.711, 9.425, 23.384], [9.437, 5.692, 21.303], [7.328, 7.567, 15.275], [1.737, 7.079, 17.194], [1.796, 7.673, 24.493], [7.048, 7.674, 24.484], [1.67, 5.594, 21.05], [8.284, 0.688, 22.902], [5.893, 2.426, 24.921], [8.114, 0.762, 17.341], [2.204, 7.631, 20.903], [3.035, 4.166, 22.912], [9.24, 9.105, 14.396], [1.788, 0.676, 24.5], [1.052, 5.142, 13.477], [1.725, 9.641, 20.923], [4.266, 9.098, 21.23], [3.613, 4.534, 18.844], [5.504, 2.238, 19.454], [0.641, 2.424, 24.922], [5.564, 4.171, 23.108], [0.213, 9.681, 19.483], [0.196, 4.128, 20.612], [4.459, 5.924, 23.39], [0.315, 4.171, 23.11], [5.903, 5.929, 24.912], [3.307, 9.291, 16.614], [4.407, 5.994, 21.315], [3.047, 7.676, 22.908], [5.562, 0.678, 23.108], [4.446, 2.425, 23.399], [9.407, 9.525, 21.236], [7.645, 4.252, 20.878], [0.306, 7.707, 20.092], [5.904, 9.422, 24.914], [6.604, 0.702, 19.046], [5.574, 7.675, 23.096], [3.337, 7.232, 19.323], [7.041, 0.676, 24.491], [1.244, 0.939, 19.322], [4.458, 9.425, 23.392], [2.34, 0.585, 17.574], [3.084, 2.427, 24.881], [8.664, 7.569, 20.643], [8.285, 4.165, 22.904], [5.375, 7.678, 20.347], [0.651, 5.927, 24.917], [7.267, 5.805, 17.135], [3.092, 9.427, 24.864], [7.021, 6.273, 20.664], [0.315, 0.678, 23.109], [3.034, 0.687, 22.913], [3.261, 4.389, 20.762], [6.876, 2.287, 21.005], [1.79, 4.171, 24.499], [8.335, 2.426, 24.872], [8.924, 4.248, 19.305], [0.325, 7.674, 23.099], [4.282, 2.496, 21.142], [8.298, 7.676, 22.899], [7.809, 0.37, 20.735], [2.63, 1.015, 20.767], [7.006, 8.986, 20.734], [0.651, 9.421, 24.915], [9.471, 2.7, 21.299], [7.234, 2.561, 17.057], [1.185, 2.179, 17.042], [7.262, 9.65, 16.778], [3.489, 1.374, 16.089], [9.702, 3.094, 13.108], [2.46, 8.541, 12.166], [0.86, 3.823, 17.122], [1.982, 8.464, 16.084], [1.886, 6.832, 12.859], [4.144, 2.779, 13.939], [7.234, 7.812, 17.253], [8.592, 7.897, 18.592], [0.904, 4.242, 18.749], [3.752, 1.073, 19.018], [7.951, 4.205, 17.641], [8.503, 1.028, 13.533], [3.079, 5.999, 17.776], [10.145, 0.246, 14.294], [6.438, 3.983, 19.133], [1.781, 2.868, 20.967], [9.081, 0.414, 19.098], [9.619, 4.161, 16.712], [3.054, 1.496, 14.471], [1.062, 9.487, 17.695], [9.53, 0.914, 15.999], [5.794, 7.894, 18.397], [2.162, 4.69, 16.539], [1.402, 1.683, 14.314], [4.294, 6.322, 16.857]]}, "structure_after_r2SCAN": {"cell_angstrom": [10.5, 10.5, 30.0], "elements": "O Si O O O O Si O O O Si O O O Si O O Si O Si O Si O O O Si O Si Si O Si Si O O O O Si O O O O O Si O O O O O Si Si Si Si O O O O O O O O Si O O Si Si Si O O Si O Si O Hf O O O Hf Hf Hf O O O Hf Hf O O O Hf Hf O O Hf O O O O Hf O O Hf Hf Hf O O O O O O Hf O Hf O O O O O Hf O Hf Hf O Hf O Hf O O O O O O Hf O Hf O O O O O Hf Hf O O O O O O O O O V V Ta O Ta O O O Ta O V Ta O O O O V O O O O O O", "tags": "1010111101100101101110101000101111011100001000010010101001000001011011002222222111221221121211111221122211222111212121212121212122112212121112111111111111111111111111111111", "positions_angstrom": [[5.58, 1.183, 12.495], [9.276, 6.598, 8.795], [1.187, 10.099, 9.935], [2.996, 5.014, 5.078], [7.908, 2.275, 11.213], [7.978, 7.785, 12.388], [10.284, 4.52, 12.616], [0.18, 0.031, 12.417], [1.563, 6.036, 6.809], [8.715, 6.378, 10.271], [0.237, 0.516, 10.879], [9.256, 2.443, 7.362], [2.486, 1.594, 8.802], [6.79, 9.623, 13.61], [8.118, 1.306, 7.252], [9.357, 0.456, 10.063], [3.246, 5.896, 11.82], [5.619, 5.34, 8.349], [3.212, 0.511, 11.201], [2.638, 0.261, 9.714], [6.859, 3.176, 13.44], [3.418, 9.474, 7.332], [3.37, 10.422, 13.721], [8.483, 7.932, 8.277], [4.916, 9.189, 11.959], [4.455, 5.193, 5.781], [5.246, 6.572, 5.418], [1.819, 4.564, 6.145], [6.146, 10.191, 12.244], [4.248, 5.209, 7.439], [3.44, 9.763, 12.222], [1.179, 3.451, 10.161], [0.126, 7.289, 11.928], [0.304, 4.473, 11.072], [0.328, 7.123, 8.741], [1.105, 9.849, 15.378], [7.803, 8.398, 13.881], [2.738, 3.913, 10.216], [0.644, 3.569, 8.65], [4.739, 2.2, 7.495], [10.146, 8.079, 6.367], [4.772, 8.794, 6.756], [9.071, 6.79, 11.782], [6.522, 4.073, 7.83], [7.016, 1.912, 6.218], [3.622, 9.763, 8.935], [6.17, 6.789, 7.877], [7.022, 10.3, 10.896], [5.922, 2.996, 6.739], [5.887, 7.631, 6.503], [7.853, 0.992, 10.19], [8.675, 8.676, 6.851], [2.111, 7.486, 14.443], [8.685, 10.321, 6.9], [0.855, 2.023, 10.849], [0.257, 4.085, 6.042], [2.465, 3.141, 6.667], [8.974, 5.467, 12.681], [2.119, 8.528, 7.185], [7.323, 1.287, 8.666], [10.026, 3.853, 7.496], [3.101, 0.407, 6.599], [5.366, 3.873, 5.479], [5.364, 2.71, 12.953], [0.922, 7.451, 7.248], [8.198, 2.444, 12.829], [4.822, 3.702, 11.82], [9.201, 5.213, 7.896], [3.955, 4.722, 10.921], [5.067, 5.299, 9.868], [3.167, 1.871, 7.347], [7.318, 8.254, 6.013], [9.12, 2.097, 23.1], [7.766, 9.1, 24.561], [2.515, 5.596, 24.571], [7.765, 5.596, 24.562], [9.133, 5.595, 23.094], [6.464, 3.844, 24.2], [9.133, 9.098, 23.092], [8.913, 5.386, 21.032], [7.316, 7.404, 15.044], [1.568, 6.65, 16.878], [1.218, 7.346, 24.201], [6.47, 7.347, 24.192], [1.16, 5.324, 20.87], [7.707, 0.36, 22.61], [5.316, 2.099, 24.629], [7.612, 0.533, 17.073], [1.735, 7.327, 20.588], [2.457, 3.839, 22.62], [9.296, 8.957, 14.274], [1.211, 0.348, 24.208], [1.004, 5.192, 13.428], [1.169, 9.32, 20.637], [3.664, 8.591, 20.86], [3.429, 3.844, 18.617], [4.85, 2.075, 19.138], [0.063, 2.097, 24.63], [4.986, 3.844, 22.816], [-0.363, 9.324, 19.199], [-0.294, 3.897, 20.317], [3.881, 5.597, 23.098], [-0.263, 3.844, 22.818], [5.325, 5.602, 24.62], [3.118, 8.909, 16.675], [3.947, 5.59, 21.049], [2.47, 7.349, 22.616], [4.985, 0.351, 22.816], [3.869, 2.098, 23.107], [8.833, 9.216, 20.953], [7.207, 3.856, 20.526], [-0.21, 7.367, 19.862], [5.326, 9.095, 24.622], [6.051, 0.582, 18.676], [4.996, 7.348, 22.804], [2.919, 6.598, 19.043], [6.464, 0.35, 24.199], [0.652, 0.592, 19.009], [3.88, 9.098, 23.1], [1.801, 0.269, 17.302], [2.507, 2.1, 24.589], [8.157, 7.259, 20.391], [7.708, 3.838, 22.612], [4.903, 7.26, 19.991], [0.074, 5.6, 24.625], [6.964, 5.58, 16.797], [2.514, 9.1, 24.572], [6.555, 5.938, 20.304], [-0.263, 0.351, 22.817], [2.456, 0.36, 22.621], [2.715, 4.083, 20.472], [6.265, 2.016, 20.72], [1.212, 3.844, 24.207], [7.757, 2.099, 24.58], [8.578, 3.972, 18.964], [-0.252, 7.347, 22.807], [3.696, 2.202, 20.898], [7.72, 7.349, 22.607], [7.187, 0.08, 20.397], [2.026, 0.714, 20.474], [6.435, 8.68, 20.4], [0.073, 9.094, 24.623], [8.901, 2.467, 20.978], [6.981, 2.368, 16.529], [0.755, 1.992, 16.916], [6.766, 9.405, 16.52], [3.233, 1.201, 16.152], [9.637, 3.145, 13.121], [2.434, 8.546, 12.035], [0.527, 3.63, 16.92], [1.794, 8.193, 16.07], [1.82, 6.845, 12.698], [4.145, 2.658, 14.053], [6.903, 7.583, 16.984], [8.223, 7.767, 18.338], [0.69, 4.186, 18.532], [3.196, 0.714, 18.829], [7.603, 3.952, 17.287], [8.512, 1.05, 13.565], [2.817, 5.436, 17.498], [10.093, 0.154, 14.288], [6.143, 3.619, 18.721], [1.203, 2.571, 20.661], [8.511, 0.121, 18.851], [9.364, 3.999, 16.435], [2.958, 1.42, 14.505], [0.734, 8.968, 17.576], [9.248, 0.566, 16.005], [5.402, 7.52, 18.069], [1.945, 4.273, 16.25], [1.328, 1.685, 14.248], [4.103, 5.735, 16.676]]}, "run_times": ["melt and quench of 2 cells with the learned potential PET-MAD, 64 runs (172 atoms): 1,992 to 7,139 s each on 4 vCPUs (AMD EPYC, Intel Xeon).", "r²SCAN relaxation, 128 runs (172 atoms): 123 to 1,000 s each on 16 vCPUs (AMD EPYC, Intel Xeon).", "HSE06 single point, 4 runs (172 atoms): 624 to 1,039 s each on 16 vCPUs (AMD EPYC, Intel Xeon)."]}